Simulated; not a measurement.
{"formula": "La2Zr2O5Se2", "space_group": "I4/mmm", "property": "Bader charges", "method": {"name": "r²SCAN, with Bader's analysis of the density", "program": "our DFT code", "known_error": "In our tests on over 100 crystals, our DFT code's and VASP's mean charges of an element differed by 0.01 e in the median, and by about 0.3 e at most, in perchlorates, where our DFT code's match a calculation with all the electrons."}, "notes": ["Sites are numbered by element in the order of the structure's list, and are given only where an element's atoms differ by 0.05 e or more.", "A Bader charge is not an oxidation state: in a salt it's usually smaller, and in an alloy it also counts how the atoms share the space.", "Our own script averages the atoms' charges, and gives any maximum of the density on a bond between two like atoms of a non-metal or metalloid to those atoms.", "The remaining notes are on the crystal's structure and ground state.", "The gap in r²SCAN is typically 20 to 30% too narrow, by our tests."], "values": {"mean_charges_e": {"La": 1.98, "Zr": 2.63, "O": -1.35, "Se": -1.23}, "charges_of_unlike_sites_e": {"O1": -1.27, "O2": -1.37}, "mean_basin_volumes_Å3": {"La": 18.8, "Zr": 11.2, "O": 16.7, "Se": 29.1}}, "structure": {"cell": {"a": 4.078, "c": 24.887}, "sites": [["La", "4e", 0, 0, 0.3352], ["Zr", "4e", 0, 0, 0.0783], ["O", "2a", 0, 0, 0], ["O", "8g", 0, 0.5, 0.0995], ["Se", "4e", 0, 0, 0.2041]], "relaxed_in": "r²SCAN", "starting_structure": "a calculated one from the Alexandria database"}, "ground_state": {"method": "r²SCAN", "program": "our DFT code", "energy_above_hull_meV_per_atom": 15, "magnetic_order": "none"}, "notes_on_the_results": {"notes": ["The basins leave out 3% of the cell, where the density is under 0.001 electrons per bohr³."]}, "run_times": {"this_property": ["Our DFT code, r²SCAN single point with Bader charges (11 atoms, 243 k-points): 15 s on 4 vCPUs (AMD EPYC)."]}}